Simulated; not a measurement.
{"formula": "YCuTeS", "space_group": "P2_1/c", "property": "point defect", "of": {"defect": "Cu vacancy"}, "method": {"name": "r²SCAN supercell at one k-point, searched from several starting structures in PBEsol, corrected for its size, and set against HSE06's band edges", "program": "VASP 6.6.1, with our DFT code for the band edges and the permittivity, and pydefect 0.10.1 for the correction"}, "notes": ["Charges from +1 to −1 were calculated, in a supercell of 48 atoms whose images lie 9.7 Å apart. There, at one mean-value k-point, away from Γ, VASP relaxed five defect structures with PBEsol, and then, with r²SCAN, the best at each charge that the defect held. A relaxation stops, often at its first step in the second functional, once it is predicted to gain under 4 meV more in the first or 8 meV in the second, and that gain is counted. One that runs out of steps may have up to 50 meV left. The size correction (after Kumagai and Oba) uses a static permittivity of 20 to 37 by axis.", "The remaining notes are on the crystal's structure and ground state.", "r²SCAN puts Cu's and Ag's filled d levels too high, so such a compound's gap is typically 0.6 to 1.1 eV too narrow, and can close.", "With spin–orbit coupling a gap in r²SCAN is usually too narrow, so it needn't be nearer the real one than the gap without."], "caution": "Some of these results are doubtful; see the notes after them.", "structure": {"cell": {"a": 6.309, "b": 7.42, "c": 7.441, "beta": 92.73}, "sites": [["Y", "4e", 0.1377, 0.0227, 0.2699], ["Cu", "4e", 0.4229, 0.6543, 0.4637], ["Te", "4e", 0.3791, 0.1115, 0.7242], ["S", "4e", 0.0774, 0.7322, 0.4993]], "relaxed_in": "r²SCAN", "starting_structure": "a guess, made by putting other elements into another crystal's structure, and relaxing or resizing it with learned potentials"}, "values": {"host_band_gap_eV": 1.13, "stable_charges": [0, -1], "transition_levels": [{"charges": "0/-1", "above_valence_band_eV": 0.01, "below_conduction_band_eV": 1.12, "kind": "shallow acceptor"}], "formation_energy_with_fermi_level_at_valence_band_top_eV": {"0": 0.64, "-1": 0.65}, "formation_energy_with_fermi_level_in_mid_gap_eV": 0.09, "growth_for_these_energies": {"favours_the_defect": "most", "chemical_potentials_from_elements_at_0_K_eV": {"Cu": 0.0}, "in_equilibrium_with": ["the phases into which the crystal would decompose, in its place", "elemental Cu"]}}, "ground_state": {"method": "r²SCAN", "program": "our DFT code", "energy_above_hull_meV_per_atom": 35, "magnetic_order": "none"}, "notes_on_the_results": {"notes": ["Aligned by the mean electrostatic potential, HSE06's valence-band top lies 0.40 eV below r²SCAN's, and its conduction-band bottom 0.03 eV above r²SCAN's, whose gap is 0.71 eV with the supercell's settings. These values leave out spin–orbit coupling, which narrows the ground state's gap by 0.10 eV. Unless it is said below, a deep level stays put while those edges move, so its depth changes by that edge's shift.", "The level (0/−1) is shallow: no deeper state of its hole was found by a search that began in PBEsol, and a hydrogen-like model with a calculated band mass of 0.52 free-electron masses binds it by roughly 0.01 eV.", "At a charge of −1, its nearest S (at first 2.28 Å away) moves by under 0.05 Å on average, its nearest Cu (at first 2.54 Å away) moves by under 0.05 Å on average, and its 3 nearest Te (at first 2.59 to 2.66 Å away) move by up to 0.1 Å outwards and 0.1 Å inwards.", "These energies put the crystal 35 meV per atom above its competing phases of other formulas, so it is taken as level with them, which narrows the chemical potentials' range or fixes them.", "With the Fermi level less than 0.48 eV below the conduction-band bottom its energy is below zero, so it would form until it had pushed the Fermi level back."], "on_the_method": {"known_error": "This sort of defect wasn't checked systematically, but donors' levels deeper than 0.1 eV were 0.4 eV from measured ones on average, and anion vacancies' 0.6 eV; formation energies were 0.5 eV off for Schottky and Frenkel pairs, nearly all in halides, and a like calculation of neutral oxygen vacancies was 0.8 eV off."}}, "run_times": {"this_property": ["Our DFT code, r²SCAN single point (16 atoms, 36 k-points): 15 s on 4 vCPUs (Intel Xeon).", "Our DFT code, HSE06 single point with band energies (16 atoms, 54 k-points, bands at 1 k-point): 4.4 min on 16 vCPUs (AMD EPYC).", "Our DFT code, HSE06 single point (16 atoms, 54 k-points): 3.6 min on 16 vCPUs (AMD EPYC).", "Our DFT code, r²SCAN single point with band energies (16 atoms, 54 k-points, bands at 4 k-points): 19 s on 4 vCPUs (Intel Xeon).", "Our DFT code, r²SCAN DFPT Γ-point phonons, permittivity and Born charges with their ground state (16 atoms, 108 k-points, 441-point k-mesh for the density and further k-points of its own for the field's response): 6.4 min on 16 vCPUs (AMD EPYC).", "pydefect, finite-size charge corrections, 4 runs: 2 s each on 4 vCPUs (Intel Xeon), summing to 8 s.", "Its runs, timed or not, include those on the perfect crystal, and any on an element, but not those behind its hull of competing phases."]}}